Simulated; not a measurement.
{"formula": "Rb2CuAuBr6", "space_group": "I4/mmm", "property": "effective masses", "method": {"name": "r²SCAN+rVV10 without spin–orbit coupling or phonons, as the bare bands' conductivity masses, averaged over each edge's carriers at 300 K", "program": "The DFT code and BoltzTraP2 26.3.1", "known_error": "We have no test on the edges of a gap that may lie between d levels, whose masses depend strongly on the functional."}, "notes": ["A carrier's mass is the harmonic mean over directions.", "The distance to the next band is the least at one k-point, among the states within 0.1 eV of the edge.", "Spin–orbit coupling on its heavy atoms can change the masses markedly.", "Values are capped at 50 mₑ. A heavier mass is only rough, and the interpolation's noise can make it far too light.", "Coordinates of k are in the reciprocal axes of the conventional cell.", "The remaining notes are on the crystal's structure and ground state.", "r²SCAN+rVV10 puts Cu's and Ag's filled d levels too high, so such a compound's gap is typically 1 to 2 eV too narrow, and can close."], "caution": "Some of these results are doubtful; see the notes after them.", "values": {"electron_mass_mₑ": 0.28, "electron_masses_by_direction_mₑ": {"in the ab plane": 0.19, "along c": "over 50"}, "electron_density_of_states_mass_mₑ": 1.8, "effective_density_of_conduction_states_at_300_K_per_cm3": 5.9e+19, "conduction_bottom_at": "near k = (0.49, 0, 0)", "distance_to_the_next_conduction_band_eV": 2.73, "hole_mass_mₑ": 0.27, "hole_masses_by_direction_mₑ": {"in the ab plane": 0.21, "along c": 0.75}, "hole_density_of_states_mass_mₑ": 0.92, "effective_density_of_valence_states_at_300_K_per_cm3": 2.2e+19, "valence_top_at": "near k = (0.36, 0, 0)", "distance_to_the_next_valence_band_eV": 0.76}, "structure": {"cell": {"a": 7.419, "c": 10.958}, "sites": [["Rb", "4d", 0, 0.5, 0.25], ["Cu", "2a", 0, 0, 0], ["Au", "2b", 0, 0, 0.5], ["Br", "4e", 0, 0, 0.2115], ["Br", "8h", 0.2619, 0.2619, 0]], "relaxed_in": "r²SCAN+rVV10", "starting_structure": "a calculated one from the Open Quantum Materials Database"}, "ground_state": {"method": "r²SCAN+rVV10", "program": "dft", "energy_above_hull_meV_per_atom": 0, "magnetic_order": "none"}, "notes_on_the_results": {"notes": ["Electrons, whose edge lies at a point near k = (0.49, 0, 0): 0.19 mₑ in the ab plane and 100 along c, with a harmonic mean of 0.28. Their density-of-states mass, with all bands and valleys, is 1.76 mₑ. At the edge's own wavevector, the next band lies 3.16 eV higher. Among the states within 0.1 eV of the edge, that vertical distance falls to about 2.73 eV.", "The gap of these bands, 0.29 eV, is well under HSE06's with spin–orbit coupling, 0.73, but HSE06 can overstate the gaps of such compounds, so either may be the nearer."]}, "run_times": {"this_property": ["r²SCAN+rVV10 single point with band energies, 2 runs (10 atoms, 75 k-points): 8 s (bands at 27 k-points) and 11 s (bands at 1 k-point) on 4 vCPUs (AMD EPYC).", "r²SCAN+rVV10 single point with band energies, 5 runs (10 atoms, 75 k-points): from 10 s (bands at 246 k-points) to 16 s (bands at 320 k-points) on 16 vCPUs (AMD EPYC), summing to 64 s.", "BoltzTraP2, band interpolation and Boltzmann transport (10 atoms, 2 bands, 637 irreducible k-points): 10 s on 4 vCPUs (Intel Xeon).", "Together these used 19 vCPU-minutes."]}}